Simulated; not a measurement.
{"formula": "SbSe2", "space_group": "C2/m", "property": "point defect", "of": {"defect": "Br on Se's site", "site": ["Se", "4i", 0.3463, 0, 0.3961]}, "method": {"name": "r²SCAN+rVV10 supercell at one k-point, searched from several starting structures in PBEsol, corrected for its size, and set against HSE06's band edges", "program": "VASP 6.6.1, with our DFT code for the band edges and the permittivity, and pydefect 0.10.1 for the correction"}, "notes": ["Br₂ is taken as no richer than at 1000 K and 1 bar, and all else is at 0 K.", "The remaining notes are on the crystal's structure and ground state.", "Without spin–orbit coupling, a narrow gap in r²SCAN+rVV10 of a compound of Sb, Te, Hg or Tl can be too wide as well as too narrow."], "caution": "Some of these results are doubtful; see the notes after them.", "structure": {"cell": {"a": 11.287, "b": 4.031, "c": 7.951, "beta": 109.73}, "sites": [["Sb", "4i", 0.1056, 0, 0.3264], ["Se", "4i", 0.3463, 0, 0.3961], ["Se", "4i", 0.389, 0, 0.927]], "relaxed_in": "r²SCAN+rVV10", "starting_structure": "a calculated one from the Alexandria database"}, "values": {"host_band_gap_eV": 1.21, "stable_charges": [1, -1], "further_charges_may_be_stable": true, "transition_levels": [{"charges": "+1/-1", "above_valence_band_eV": 1.14, "below_conduction_band_eV": 0.07}], "formation_energy_with_fermi_level_at_valence_band_top_eV": {"+1": 0.27, "-1": 2.56}, "formation_energy_with_fermi_level_in_mid_gap_eV": 0.88, "growth_for_these_energies": {"favours_the_defect": "most", "chemical_potentials_from_elements_at_0_K_eV": {"Br": -1.08, "Se": 0.0}, "in_equilibrium_with": ["the phases into which the crystal would decompose, in its place", "Br₂ gas at 1000 K and 1 bar", "elemental Se"]}}, "ground_state": {"method": "r²SCAN+rVV10", "program": "our DFT code", "energy_above_hull_meV_per_atom": 10, "magnetic_order": "none"}, "notes_on_the_results": {"notes": ["Charges from +1 to −1 were calculated, in a supercell of 48 atoms whose images lie 11.3 Å apart. There, at one mean-value k-point, away from Γ, VASP relaxed twelve defect structures with PBEsol, and then, with r²SCAN+rVV10, the best at each charge that the defect held. A relaxation stops, often at its first step in the second functional, once it is predicted to gain under 4 meV more in the first or 8 meV in the second, and that gain is counted. One that runs out of steps may have up to 50 meV left. The size correction (after Kumagai and Oba) uses a static permittivity of 9 to over 200 by axis. Of two sites it is on the one that is lowest at a charge of +1, by 0.24 eV in PBEsol. Its other charges were started only there, and on another site its levels may differ.", "Aligned by the mean electrostatic potential, HSE06's valence-band top lies 0.18 eV below r²SCAN+rVV10's, and its conduction-band bottom 0.14 eV above r²SCAN+rVV10's, whose gap is 0.89 eV with the supercell's settings. These values leave out spin–orbit coupling, which narrows the ground state's gap by 0.07 eV. Unless it is said below, a deep level stays put while those edges move, so its depth changes by that edge's shift.", "The level (+1/−1) takes more than one electron at once, but there the charge 0 lies 0.06 eV higher by a hydrogen-like estimate, so near that a negative U isn't shown.", "At a charge of +1, it has 3 Sb at 2.69 to 3.22 Å, where Se had 3 Sb at 2.58 to 2.90 Å. At a charge of −1, it has 5 Sb at 3.02 to 3.67 Å and 2 Se at 3.28 to 3.56 Å, where Se had 5 Sb at 2.58 to 3.75 Å and 2 Se at 3.30 to 3.62 Å, and one Sb atom has moved 0.7 Å off its site.", "These energies put the crystal 9 meV per atom above its competing phases of other formulas, which is within the functional's error, so it is taken as level with them, which narrows the chemical potentials' range or fixes them.", "The level (+1/−1) lies so near the conduction-band bottom that the charge −1 may not be stable. Only the nearest neighbours are listed, so longer bonds may be left out.", "The remaining notes are on the crystal's structure and ground state.", "The crystal lies 10 meV per atom above another structure of this formula, one built by analogy with a form of BiSe₂, in space group C2/m too but with its atoms arranged differently."], "on_the_method": {"known_error": "Twenty donors' levels were 0.15 eV from measured ones on average, but the seven deeper than 0.1 eV were 0.4 off and the worst 1.4; formation energies were 0.5 eV off for Schottky and Frenkel pairs, nearly all in halides, and a like calculation of neutral oxygen vacancies was 0.8 eV off."}}, "run_times": {"this_property": ["Our DFT code, r²SCAN single point, 2 runs (6 atoms): 6 s (60 k-points) and 11 s (240 k-points) on 4 vCPUs (AMD EPYC).", "Our DFT code, r²SCAN single point with band energies, 5 runs (6 atoms, 60 k-points): from 6 s (bands at 11 k-points) to 11 s (bands at 114 k-points) on 4 vCPUs (AMD EPYC), summing to 42 s.", "Our DFT code, HSE06 single point with band energies (6 atoms, 108 k-points, bands at 7 k-points): 2.0 min on 16 vCPUs (AMD EPYC).", "Our DFT code, r²SCAN single point with band energies (6 atoms, 144 k-points, bands at 4 k-points): 7 s on 4 vCPUs (AMD EPYC).", "Our DFT code, r²SCAN DFPT Γ-point phonons, permittivity and Born charges with their ground state (6 atoms, 144 k-points, 450-point k-mesh for the density and further k-points of its own for the field's response): 95 s on 16 vCPUs (AMD EPYC).", "Our DFT code, r²SCAN DFPT Γ-point phonons with their ground state (6 atoms, 576 k-points): 47 s on 16 vCPUs (AMD EPYC).", "pydefect, finite-size charge corrections, 12 runs: 3 to 4 s each on 4 vCPUs (AMD EPYC), summing to 41 s.", "Its runs, timed or not, include those on the perfect crystal, and any on an element, but not those behind its hull of competing phases."]}}